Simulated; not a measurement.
{"material": "amorphous Ge₄₆Te₂₈Se₂₆", "family": "selector and phase-change alloys", "design": {"base": "Ge", "second": "Se", "second_percent": 26, "third": "Te", "third_percent": 28, "fourth": null, "fourth_percent": 0}, "nominal_atomic_percent": {"Ge": 46.0, "Se": 26.0, "Te": 28.0}, "method": "One cell of this glass, which learned potentials quenched from the melt and DFT then relaxed. One cell's values scatter about the glass's. The melts were cooled under a load, which was chosen to bring six trial glasses near their measured densities. So fast a quench leaves more disorder than a real glass has, and the composition may really crystallise or unmix. VASP then calculated the cells in r²SCAN+rVV10 at one k-point, without spin. A cell counts as relaxed if no force is over 0.15 eV/Å. A learned potential proposes how the ions follow a strain or a field, and directions in which it slides are pinned. That can leave one cell's modulus a fifth too high. The moduli are Voigt's averages, an upper bound. Neighbours are counted within 0.4 Å of the sum of their covalent radii but not across four-membered rings, and their means are over the atoms. The mean bond length averages each kind of bond's median. The formation energy is from the elements' crystals and molecules, whose runs had their own cutoff and k-meshes, with no correction. The electrons' responses are plain r²SCAN's. The spectrum is of independent electrons on a finer mesh, with the empty bands raised by HSE06's shift. Tauc's line is fitted where α is 100,000 to 400,000 per cm. The index is at 1550 nm, from that spectrum alone. The index leaves out the defects' absorption, below the Tauc gap or under 0.25 eV in r²SCAN. A nearly gapless cell's index can be a fifth from the others'.", "check_against_measurements": {"summary": "Against measurements on chalcogenide films and glasses, this method's mean error, and its root-mean-square error in a change, were: density 3% low and 4% (32 cases, and 1 with no value); Young's modulus 14% low and 20% (32 cases); index 7% high and 11% (18 cases); dielectric constant κ 4% high and 24% (8 cases, and 2 with no value); Tauc gap 22% low and 29% (27 cases). Over amorphous materials of all sorts, they were 1% high and 2% for 50 bond lengths, and 1% high and 13% for 53 coordination numbers. Between like materials the Tauc gap did no better than predicting no change. There were too few cases to judge dielectric constant κ. No formation energy or thermal conductivity was compared.", "properties": {"density": {"bar": "met", "least_change_taken_as_resolved": "10%"}, "Young's modulus": {"bar": "missed, with an error in a change of 20%, against a bar of 13% and 44% for predicting no change", "least_change_taken_as_resolved": "22%"}, "refractive index": {"bar": "missed, with an error in a change of 11%, against a bar of 3.5% and 22% for predicting no change", "least_change_taken_as_resolved": "13%"}, "mean bond length": {"bar": "missed, with an error in a change of 2.7% among films, against a bar of 2% and 22% for predicting no change", "least_change_taken_as_resolved": "4%"}, "mean coordination number": {"bar": "missed, with an error in a change of 13% (15% among films), against a bar of 10% and 69% for predicting no change", "least_change_taken_as_resolved": "17%"}}, "failed": {"Tauc gap, between like materials": "an error in a change of 29%, against a bar of 9% and 24% for predicting no change"}}, "atoms_in_the_cell": {"Ge": 46, "Se": 26, "Te": 28}, "density_g_per_cm3": 5.072, "youngs_modulus_gpa": 23.848, "mean_coordination": 2.9, "mean_bond_length_angstrom": 2.604, "formation_energy_ev_per_atom": -0.031, "static_dielectric_constant": 23.622, "refractive_index": 4.042, "tauc_gap_ev": 0.783, "bulk_modulus_gpa": 18.915, "shear_modulus_gpa": 9.244, "electronic_dielectric_constant": 13.284, "hse06_gap_between_levels_at_gamma_ev": 0.707, "failures": [], "structure_from_the_learned_potential": {"cubic_cell_side_angstrom": 14.26, "positions_angstrom": {"Ge": [[11.407, 1.557, 10.585], [8.541, 1.103, 1.105], [6.981, 6.747, 9.863], [11.665, 4.92, 11.721], [13.726, 3.805, 8.972], [2.597, 7.247, 0.103], [1.61, 3.307, 2.319], [9.119, 10.177, 3.718], [9.163, 8.033, 0.524], [5.216, 1.493, 3.186], [6.299, 3.901, 6.163], [8.036, 13.623, 2.997], [1.283, 12.537, 1.95], [5.483, 0.863, 13.705], [8.974, 2.017, 10.947], [0.361, 6.146, 0.481], [10.674, 6.653, 2.055], [12.594, 4.906, 3.23], [2.452, 13.25, 13.567], [10.98, 12.138, 8.903], [3.774, 8.42, 2.94], [0.656, 9.962, 10.719], [0.948, 6.701, 10.828], [9.819, 3.304, 3.817], [3.303, 9.051, 10.12], [12.277, 0.891, 3.181], [11.002, 3.514, 6.137], [13.523, 12.244, 4.669], [2.742, 3.508, 8.445], [5.379, 11.343, 3.955], [6.164, 9.937, 0.704], [3.29, 11.163, 5.261], [4.958, 13.745, 6.876], [12.245, 9.026, 7.427], [7.83, 1.699, 8.641], [4.338, 6.643, 7.307], [8.925, 6.531, 6.092], [4.327, 0.47, 10.494], [12.083, 11.823, 1.37], [13.389, 12.581, 8.14], [7.311, 8.154, 11.969], [14.095, 13.244, 11.674], [11.959, 2.018, 8.097], [2.545, 4.953, 3.985], [9.101, 11.026, 12.474], [8.232, 10.033, 7.973]], "Se": [[11.736, 13.551, 11.409], [12.637, 2.821, 12.238], [13.471, 13.997, 1.355], [12.486, 5.798, 9.623], [0.097, 6.602, 2.783], [0.986, 12.365, 9.699], [8.859, 11.474, 10.014], [2.947, 9.484, 0.942], [6.316, 6.372, 5.712], [13.921, 10.688, 2.745], [10.447, 10.704, 6.858], [1.785, 7.644, 8.717], [9.748, 8.436, 12.418], [14.076, 10.752, 6.688], [6.615, 10.466, 12.326], [3.821, 11.587, 7.499], [6.009, 9.068, 3.503], [5.448, 8.377, 8.739], [0.853, 3.882, 0.119], [3.935, 12.699, 11.647], [1.063, 0.766, 12.472], [4.205, 3.179, 4.749], [8.685, 10.328, 1.176], [4.863, 2.324, 11.842], [9.08, 4.344, 7.288], [13.976, 2.697, 3.728]], "Te": [[8.261, 0.246, 12.833], [6.397, 13.714, 9.225], [12.324, 9.702, 10.092], [5.21, 12.507, 1.657], [2.286, 8.766, 5.032], [6.831, 6.941, 14.238], [10.508, 12.55, 3.6], [5.151, 4.389, 8.778], [12.51, 6.845, 13.384], [0.241, 11.209, 13.207], [12.32, 5.754, 5.793], [6.51, 2.839, 1.062], [8.052, 1.541, 4.626], [10.778, 2.557, 1.433], [7.099, 12.34, 5.567], [8.512, 5.478, 3.186], [4.105, 5.984, 1.987], [3.661, 6.935, 12.006], [2.564, 0.905, 8.627], [11.277, 8.668, 3.653], [1.514, 3.993, 10.718], [9.059, 4.498, 11.85], [2.954, 1.233, 1.571], [0.916, 4.487, 6.852], [9.849, 0.157, 7.641], [13.791, 0.578, 6.858], [9.254, 7.667, 8.771], [1.894, 13.255, 4.551]]}}, "structure_relaxed_by_dft": {"cubic_cell_side_angstrom": 14.319, "positions_angstrom": {"Ge": [[11.375, 1.786, 10.596], [8.565, 1.1, 1.234], [7.05, 6.842, 9.832], [11.733, 5.084, 11.84], [13.731, 3.989, 8.833], [2.645, 7.014, 0.083], [1.56, 3.206, 2.394], [9.227, 9.858, 3.709], [9.106, 7.926, 0.505], [5.138, 1.398, 3.245], [6.363, 4.031, 6.115], [8.087, 13.464, 3.013], [1.283, 12.745, 1.999], [5.628, 0.762, 13.641], [8.915, 2.122, 10.935], [0.395, 6.072, 0.586], [10.618, 6.341, 1.836], [12.67, 4.91, 3.33], [2.6, 13.19, 13.519], [11.011, 12.42, 8.853], [3.676, 8.421, 2.877], [0.747, 10.153, 10.674], [0.844, 6.513, 11.052], [9.853, 3.225, 3.916], [3.465, 8.723, 10.638], [12.234, 0.833, 3.239], [10.973, 3.682, 6.272], [13.509, 12.343, 4.703], [2.819, 3.597, 8.399], [5.33, 11.38, 3.84], [6.161, 9.952, 0.614], [3.273, 11.259, 5.226], [5.032, 13.831, 6.742], [12.301, 9.113, 7.718], [7.84, 1.69, 8.565], [4.276, 6.768, 7.436], [8.843, 6.723, 6.033], [4.376, 0.417, 10.382], [12.181, 11.666, 1.448], [13.418, 12.754, 8.171], [7.378, 8.218, 11.965], [14.186, 13.476, 11.723], [11.969, 2.182, 8.135], [2.482, 4.884, 4.04], [9.366, 11.033, 12.61], [8.284, 10.25, 8.147]], "Se": [[11.832, 13.82, 11.325], [12.677, 2.943, 12.26], [13.423, 13.999, 1.392], [12.647, 6.001, 9.754], [0.217, 6.525, 2.912], [0.95, 12.609, 9.699], [9.089, 11.715, 10.168], [2.836, 9.325, 0.787], [6.233, 6.539, 5.779], [14.088, 10.755, 2.877], [10.527, 10.793, 7.002], [1.859, 7.597, 9.068], [9.792, 8.409, 12.456], [14.068, 10.885, 6.785], [6.854, 10.592, 12.302], [3.919, 11.678, 7.444], [5.927, 9.095, 3.331], [5.374, 8.495, 8.919], [0.682, 3.78, 0.224], [3.849, 12.653, 11.384], [1.17, 0.791, 12.693], [4.217, 3.175, 4.801], [8.655, 10.243, 1.231], [4.922, 2.236, 11.782], [9.066, 4.566, 7.377], [13.965, 2.622, 3.825]], "Te": [[8.411, 0.356, 12.916], [6.456, 13.716, 9.116], [12.424, 9.984, 10.305], [5.324, 12.562, 1.529], [2.284, 8.832, 5.046], [6.715, 6.993, 14.21], [10.532, 12.298, 3.644], [5.232, 4.494, 8.792], [12.631, 6.95, 13.615], [0.273, 11.383, 13.203], [12.33, 5.881, 5.813], [6.41, 2.742, 1.087], [8.082, 1.436, 4.578], [10.815, 2.593, 1.465], [7.129, 12.218, 5.496], [8.484, 5.366, 3.39], [4.108, 5.945, 2.104], [3.718, 6.298, 12.155], [2.693, 0.984, 8.466], [11.468, 8.519, 3.147], [1.409, 3.843, 10.628], [9.088, 4.647, 11.783], [2.905, 1.157, 1.578], [1.006, 4.762, 6.844], [9.858, 0.163, 7.487], [13.768, 0.695, 6.906], [9.307, 7.881, 8.826], [1.841, 13.396, 4.65]]}}, "run_times": ["melt and quench on a learned NEP in LAMMPS, and an anneal on PET-MAD-S 1.6, 6 runs (100 atoms): 1,208 to 1,600 s each on 4 vCPUs (AMD EPYC).", "r²SCAN+rVV10 relaxation in VASP, 6 runs (100 atoms): 541 to 1,213 s each on 16 vCPUs (AMD EPYC, Intel Xeon).", "r²SCAN response to a field in VASP, 4 runs (100 atoms): 2,054 to 5,029 s each on 16 vCPUs (AMD EPYC).", "r²SCAN+rVV10 force constants in VASP, 3 runs (100 atoms): 415 to 838 s each on 16 vCPUs (AMD EPYC, Intel Xeon).", "r²SCAN+rVV10 elastic constants in VASP, 6 runs (100 atoms): 673 to 1,305 s each on 16 vCPUs (AMD EPYC).", "HSE06 levels in VASP, 4 runs (100 atoms): 154 to 207 s each on 16 vCPUs (AMD EPYC).", "r²SCAN optical spectrum in VASP, 4 runs (100 atoms): 605 to 779 s each on 16 vCPUs (AMD EPYC)."]}